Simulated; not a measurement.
{"formula": "Cs2SiSe4", "space_group": "C2/m", "property": "large polarons", "method": {"name": "r²SCAN+rVV10, by Fröhlich's model and Feynman's solution of it, from the band masses, the Born charges and the vibrations at Γ, with the response to a field in r²SCAN", "program": "dft", "known_error": "In our tests on six simple semiconductors and halides, the electrons' coupling lay within 20% of the value that follows from measurements in five (listed by Devreese, arXiv:cond-mat/0004497) and was half of it in CuCl (whose measured phonon we took from memory), and holes, edges of d or f bands and compounds of Pb, Bi or Po weren't tested."}, "notes": ["Spin–orbit coupling is left out. Where an edge is made of the levels of Se, other than s levels, it can change that carrier's mass severalfold, and the other values change with the mass.", "Masses are in electron masses, at the polar phonons' energy from each band edge, and α is the Fröhlich coupling. The model leaves out short-range forces, which can trap a carrier whatever its α.", "Here k is in the reciprocal vectors of the cell that is given.", "The remaining notes are on the crystal's structure and ground state.", "The gap in r²SCAN+rVV10 is typically 20 to 30% too narrow, by our tests."], "structure": {"cell": {"a": 15.162, "b": 7.577, "c": 10.027, "beta": 121.97}, "sites": [["Cs", "4i", 0.0878, 0, 0.3522], ["Cs", "4i", 0.3407, 0, 0.2186], ["Si", "4i", 0.3435, 0, 0.7997], ["Se", "4i", 0.1869, 0, 0.7687], ["Se", "4i", 0.3731, 0, 0.6072], ["Se", "8j", 0.0887, 0.2554, 0.0361]], "relaxed_in": "r²SCAN+rVV10", "starting_structure": "a measured one from the Crystallography Open Database"}, "values": {"electron_frohlich_coupling": 4.85, "electron_polaron_binding_meV": 75, "electron_polaron_mass_m_e": null, "hole_frohlich_coupling": null, "hole_polaron_binding_meV": null, "hole_polaron_mass_m_e": null, "mean_longitudinal_polar_phonon_meV": 14}, "ground_state": {"method": "r²SCAN+rVV10", "program": "dft", "energy_above_hull_meV_per_atom": 0, "magnetic_order": "none"}, "notes_on_the_results": {"notes": ["ε∞ is 4.07 and ε₀ is 6.48, and 1/ε∞ − 1/ε₀, as a mean over directions, is 0.0918. The longitudinal polar modes that screen most lie between 9 and 50 meV. One mean stands for them only roughly.", "Electrons, at the zone-boundary point k = (1, 0, −0.5): the conductivity mass is 1.8, and α uses ⟨√m⟩² = 2.7. Summed over the polar modes, α is 4.85, and with a mean phonon of 14 meV the length √(ħ/2mω) is 9.9 Å. The polaron is bound by 74.8 meV, and its mass is 11. With the band's anisotropy, the coupling adds to the polaron's mass, to first order, as α = 6.38 would in a round band. By direction and band, the masses run from about 1.2 to 16 or more, so one mass stands for them only roughly. The polaron's mass counts as no value, since at so strong a coupling it rises steeply with any error in α, and the carrier may trap itself. The conductivity mass and the polaron's mass are unsure, since they depend on how the band is interpolated and averaged between the calculated directions.", "Holes, at the zone-boundary point k = (1, 0, 0): the conductivity mass is 1.0, and α uses ⟨√m⟩² = 1.7. Summed over the polar modes, α is 3.71, and with a mean phonon of 15 meV the length √(ħ/2mω) is 12.4 Å. The polaron is bound by 57.5 meV, and its mass is 4.5. With the band's anisotropy, the coupling adds to the polaron's mass, to first order, as α = 6.12 would in a round band. By direction and band, the masses run from about 0.38 to 41 or more, so one mass stands for them only roughly. The polaron's mass is unsure, since at so strong a coupling it rises steeply with any error in α, and the carrier may trap itself. The conductivity mass and the polaron's mass are unsure, since they depend on how the band is interpolated and averaged between the calculated directions. None of these numbers for the holes counts as a value, since in r²SCAN+rVV10 another valley at Γ, or a flat stretch of the band, lies within 0.05 eV of their edge, and the model leaves that out.", "Each band within 0.12 eV of an edge is calculated out to 0.4 Å⁻¹ from it, and interpolated smoothly between the calculated directions. The conductivity mass is from the carriers' mean squared speed in those bands, by Boltzmann's weights. Their kT is set to two fifths of the phonons' energy, so that a parabolic band's current would be carried at that energy.", "For the coupling and the range of masses, a band is taken as a parabola in each direction, which understates α and the polaron's mass where it flattens further out. Where it doesn't reach the phonons' energy, the parabola is fitted where it comes nearest to that, and is rough. In the coupling, a split-off band counts by its Boltzmann factor at 300 K, or is left out if it's over 0.04 eV away and flat in some direction. A polaron's mass is the conductivity mass times the factor that Feynman's whole solution gives for the ellipsoid that best fits its band."]}, "run_times": {"this_property": ["r²SCAN+rVV10 finite-difference Γ-point phonons with their ground state (14 atoms, 36 k-points): 2.3 min on 16 vCPUs (Intel Xeon).", "r²SCAN DFPT permittivity and Born charges with their ground state (14 atoms, 36 k-points, further k-points of its own for the field's response): 46 s on 16 vCPUs (AMD EPYC).", "r²SCAN+rVV10 single point with band energies, 2 runs (14 atoms, 24 k-points, bands at 105 k-points): 13 to 28 s each on 16 vCPUs.", "r²SCAN+rVV10 single point with band energies, 3 runs (14 atoms, 24 k-points, bands at 5 k-points): 18 to 19 s each on 4 vCPUs (Intel Xeon), summing to 56 s.", "Together these used 64 vCPU-minutes."]}}